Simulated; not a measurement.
{"formula": "MnFe6Co2", "space_group": "C2/m", "property": "relaxed structure and formation energy", "method": {"name": "r²SCAN", "program": "dft", "known_error": "On magnetic metals in our tests, it missed measured formation enthalpies by 0.08 eV per atom and volumes by 2% on average. Its competing phases and elements may have used one too. Put on one zero, their energies agreed within 0.13 meV per atom in nine of ten, but about one magnetic run in fifty ended in another state."}, "notes": ["A learned potential took the relaxation's first steps, and DFT finished it. No distortion of lower symmetry was looked for, except any that an order of spins or orbitals brings, so the crystal may be unstable against one.", "The hull is built from a list of measured and predicted phases of these elements, in the same method. Most of those were relaxed by a learned potential and then loosely by DFT, which in a few left the potential's cell as it was.", "In our tests the cohesive energies of 22 transition metals missed by 0.4 eV per atom on average, and a compound carries its elements' errors in proportion.", "The states at the Fermi level are averaged over about 0.1 eV.", "A label such as Fe1 counts that element's sites, in the structure's order.", "The formation energy is relative to antiferromagnetic δ-Mn (lower in r²SCAN than its usual form), ferromagnetic bcc Fe and ferromagnetic fcc Co (lower in r²SCAN than its usual form).", "Our list of phases has no other structure of this formula, so none was compared.", "r²SCAN puts the magnetic metals Cr, Fe and Co too low in energy beside many of their compounds, so one that has been made can seem unstable, most of all where that element is among its competing phases. In our tests, the formation energies of CoSb, Co₂P, Zr₂Co, HfCo₂, FeGe, FeSi and Cr₃Si lay about 0.1 to 0.2 eV per atom above measured ones, but those of Pt's alloys with Cr or Fe (CrPt₃, FePt, FePt₃ and Fe₃Pt) lay about as far below.", "r²SCAN can give a metal moments that are too large, or that the real one lacks, and can choose the wrong order."], "values": {"formation_energy_eV_per_atom": -0.047, "energy_above_hull_meV_per_atom": 82, "cohesive_energy_eV_per_atom": 4.57, "band_gap_eV": 0.0, "states_at_fermi_level_per_eV_per_atom": 0.63, "unenhanced_sommerfeld_coefficient_mJ_per_K2_per_mol_of_atoms": 1.49, "density_g_per_cm3": 7.97, "volume_Å3_per_atom": 11.76, "magnetic_order": "ferromagnetic", "kind_of_order_is_decided_in_this_method": true, "net_moment_μB_per_formula_unit": 22.98, "dimensions_of_bonding": 3, "is_polar": false, "nearest_neighbours_Å": {"Fe–Co": 2.41, "Fe–Fe": 2.42, "Mn–Co": 2.5}, "neighbours": {"Mn": "4 Co (2 at 2.50 and 2 at 2.89 Å) and 10 Fe (2 at 2.51, 4 at 2.52 and 4 at 2.84 Å)", "Fe1": "3 Co (1 at 2.41 and 2 at 2.84 Å), 9 Fe (6 at 2.44 to 2.51 and 3 at 2.82 to 2.87 Å) and 1 Mn at 2.51 Å", "Fe2": "9 Fe at 2.49 to 2.87 Å, 3 Co (2 at 2.49 and 1 at 2.50 Å) and 2 Mn at 2.84 Å", "Fe3": "7 Fe at 2.42 to 2.84 Å, 4 Co (2 at 2.43 and 2 at 2.88 Å) and 2 Mn at 2.52 Å", "Co": "11 Fe (6 at 2.41 to 2.50 and 5 at 2.84 to 2.95 Å), 2 Mn at 2.50 and 2.89 Å and 1 Co at 2.52 Å"}, "lowest_mixture_of_other_formulas": [{"formula": "Fe4Co", "space_group": "I4/mmm", "share_of_atoms": 0.833, "formation_energy_eV_per_atom": -0.109, "structure_is_from": "Alexandria"}, {"formula": "Mn2Co", "space_group": "I4/mmm", "share_of_atoms": 0.167, "formation_energy_eV_per_atom": -0.227, "structure_is_from": "our own calculations"}], "energy_above_that_mixture_meV_per_atom": 82}, "structure": {"cell": {"a": 11.944, "b": 4.02, "c": 4.775, "beta": 112.62}, "sites": [["Mn", "2a", 0, 0, 0], ["Fe", "4i", 0.2221, 0, 0.1027], ["Fe", "4i", 0.3343, 0, 0.668], ["Fe", "4i", 0.4406, 0, 0.2293], ["Co", "4i", 0.1125, 0, 0.5617]], "relaxed_in": "r²SCAN", "before_relaxation": {"source": "a calculated one from the Alexandria database", "space_group": "C2/m", "cell": {"a": 11.75, "b": 4.027, "c": 4.727, "beta": 111.6}, "sites": [["Mn", "2a", 0, 0, 0], ["Fe", "4i", 0.2224, 0, 0.1072], ["Fe", "4i", 0.3339, 0, 0.6681], ["Fe", "4i", 0.4429, 0, 0.2233], ["Co", "4i", 0.1115, 0, 0.557]]}}, "run_times": {"relaxation_and_ground_state": ["The learned potential PET-OMat, first guess at the structure, which DFT may not use (9 atoms): 10 s on 4 vCPUs (Intel Xeon).", "r²SCAN single point, 27 runs (spin-polarised): from 8 s (9 atoms, 100 k-points) to 88 s (18 atoms, 256 k-points, light settings) on 4 vCPUs, summing to 20 min.", "r²SCAN single point, 17 runs (spin-polarised): from 7 s (9 atoms, 420 k-points, light settings) to 24 s (9 atoms, 864 k-points) on 16 vCPUs, summing to 3.9 min.", "r²SCAN single point, 2 runs (spin-polarised, light settings): 3 s (18 atoms, 256 k-points) and 4 s (36 atoms, 120 k-points) on one H100 GPU.", "r²SCAN relaxation, 2 runs (9 atoms, spin-polarised): 25 s (384 k-points, 6 steps) and 28 s (864 k-points, 5 steps) on 16 vCPUs (AMD EPYC).", "r²SCAN relaxation, 2 runs (9 atoms, 360 k-points, spin-polarised): 36 s (6 steps) and 3.1 min (7 steps) on 4 vCPUs (Intel Xeon).", "r²SCAN single point, with its SCF unconverged, 3 runs (spin-polarised, light settings): from 5.5 min (18 atoms, 240 k-points) to 12 min (9 atoms, 420 k-points) on 4 vCPUs (Intel Xeon), summing to 27 min.", "r²SCAN single point (9 atoms, 420 k-points, spin-polarised, light settings): 78 s on one H100 GPU.", "r²SCAN single point (18 atoms, 240 k-points, spin-polarised, light settings): 2.4 min on 4 vCPUs (Intel Xeon 6975P-C).", "r²SCAN single point, 3 runs (spin-polarised, light settings): from 21 s (9 atoms, 420 k-points) to 3.0 min (18 atoms, 240 k-points) on 16 vCPUs (AMD EPYC), summing to 4.7 min.", "r²SCAN single point with band energies, 2 runs (9 atoms, 864 k-points, bands at 262 k-points, spin-polarised): 22 s each on 16 vCPUs (AMD EPYC).", "Together these used 6.3 vCPU-hours and 85 s of an H100."]}}